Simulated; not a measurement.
{"title": "The binding of W–H pairs in Ru", "host": {"structure": "hexagonal close-packed", "space_group": "P6_3/mmc (194)", "sites_in_the_supercell": 96, "its_shortest_side_Å": 10.8}, "method": "Plane-wave PAW DFT in VASP 6.6.1, at 0 K and with no zero-point energy, in one periodic supercell of the ideal crystal. The learned potential PET-MAD proposed starts, and r²SCAN relaxed them. PBEsol and RPBE are single points on those structures, scaled to each one's own volume, and might themselves prefer others. All three share r²SCAN's corrections for a denser k-mesh and for elastic images. Relaxations were at a fixed lattice, at 420 eV on a 3×3×2 shifted mesh. The pairs' began shaken, and any symmetry that they nearly ended with was then made exact. The guests' values are from final single points at 500 eV, on a 4×4×4 shifted mesh, with Gaussian smearing of 0.2 eV extrapolated to none. The denser mesh is 6×6×6 shifted, with r²SCAN's density held, so VASP warns of its stress and forces, which aren't used. The ratios of the host's axes are r²SCAN's in our DFT code, another code. The potential relaxed 35 placings of the pair, and r²SCAN 4 of those: the nearest few, and the potential's lowest. So a lower form, or a bound one further apart, can have been missed. Sites are compared without the correction for images, with a replaced atom going to the bulk. Alone, W was first relaxed without spin, and then given a starting moment in the final point. No lone moment over 0.15 μB lasted, and the pairs ran without spin. A run with spin began with a few cycles of PBEsol+U, which aren't meant to converge, so that its moments started full. No value has a U.", "definitions": "A binding energy is the total energy of the two lone guests' cells, less that of the pair's cell and the perfect one, so it's positive where they attract. It's corrected for each cell's elastic energy with its periodic images, by point dipoles in an anisotropic continuum, from r²SCAN's stresses and stiffness in all three methods. Each guest is on the site that r²SCAN found lowest for it alone, of those listed as tried, and may shift in a pair. Only the lowest place of each sort is given, and another, such as a second kind of void, can lie within 0.03 eV. The host lacks only the atoms that the guests replace. No further vacancy, antisite or third guest takes part, and nothing precipitates, though any of those may lie far lower. Spins are collinear, with no spin–orbit coupling. A relaxation volume is that by which the free crystal would swell, and a moment is that in the atom's own sphere. A guest's neighbours are the host's atoms up to 0.35 Å beyond its nearest. A lone guest's offset of under 0.1 Å from its site may only be left from a shaken start.", "lab_check": "Pairs of a substitutional and an interstitial guest missed our mark against measurements. For O with Ti, V and Ta in Nb, r²SCAN binds too weakly by 0.19, 0.14 and 0.24 eV (27, 25 and 80%), so its mean error is 37% of their mean binding, where the mark was 30%. The signs and the order are right. Those measurements (Lauf and Altstetter, Acta Metall. 27, 1979) rest on a model of trapping in alloys of a few per cent. No other host, and no interstitial but O, was checked.", "known_errors": "The cell's size is probably the largest error. Going from 108 to 256 atoms moved r²SCAN's binding energy of the closest pair by 0.004 eV (2%) for Al–Al in Cu and 0.005 (10%) for Cu–Cu in Al, but by 0.08 (48%) for Ti–O in Al, whose greatest fell by 0.06 (60%). So one of under about 0.1 eV may be the cell's, even where the methods agree. Relaxing at the coarser settings can leave 0.02 eV, which is 20% of a weak binding of 0.1 eV. In five cases, denser meshes moved r²SCAN's by up to 0.024 eV (at most 14% of a case's largest), and the other two methods', with the shared correction, by up to 0.04 (at most 42%). In two, a higher cutoff with harder datasets moved them by up to 0.008 eV (5%). Those tests moved a lone guest's relaxation volume by up to 1.3 Å³ (20%). A harder search with the same potential, from another seed, found no lower pair in 6 of 6 cases. All these tests were in Al or Cu, but for one of the self-consistent mesh in Mo. Halving the smearing moves a binding energy by 0.005 eV on average (5% of a weak one), and by up to 0.025. No second code has repeated these values.", "host's_volume_per_atom_Å³": {"r²SCAN": 13.56, "PBEsol": 13.33, "RPBE": 13.97}, "lone_guests_in_r²SCAN": {"W": {"site": "in place of Ru", "neighbours_Å": "6 Ru at 2.66, 6 Ru at 2.72", "off_its_site_Å": 0.0, "Bader_charge": 0.88, "moment_μB": 0.0, "relaxation_volume_Å³": 2.4, "principal_elastic_dipoles_eV": [4.7, 4.7, 6.0]}, "H": {"site": "between the sites", "other_sites_tried_eV_above_it": {"off-centre in a vacancy of Ru": 2.34}, "neighbours_Å": "6 Ru at 1.93", "Bader_charge": -0.2, "relaxation_volume_Å³": 2.2, "principal_elastic_dipoles_eV": [4.6, 4.6, 4.8]}}, "pairs": [{"distance_Å": 2.0, "binding_energy_eV": {"r²SCAN": -0.016, "PBEsol": -0.017, "RPBE": -0.02}, "of_which_the_corrections_eV": {"for_images": 0.004, "to_the_densest_mesh": -0.007}, "r²SCAN": {"shared_neighbours": 4, "change_in_relaxation_volume_Å³": -0.1, "host's_largest_move_Å": 0.05, "W": {"neighbours_Å": "1 Ru at 2.62, 2 Ru at 2.65, 1 Ru at 2.66, 2 Ru at 2.69, 2 Ru at 2.72, 2 Ru at 2.73, 2 Ru at 2.78", "off_its_site_Å": 0.05, "Bader_charge": 0.9}, "H": {"neighbours_Å": "1 Ru at 1.89, 2 Ru at 1.92, 2 Ru at 1.95", "Bader_charge": -0.24}}}, {"distance_Å": 3.32, "binding_energy_eV": {"r²SCAN": 0.022, "PBEsol": 0.022, "RPBE": 0.02}, "of_which_the_corrections_eV": {"for_images": 0.004, "to_the_densest_mesh": -0.006}, "r²SCAN": {"shared_neighbours": 3, "change_in_relaxation_volume_Å³": -0.1, "host's_largest_move_Å": 0.05, "W": {"neighbours_Å": "2 Ru at 2.65, 4 Ru at 2.66, 4 Ru at 2.72, 2 Ru at 2.73", "off_its_site_Å": 0.01, "Bader_charge": 0.88}, "H": {"neighbours_Å": "4 Ru at 1.93, 2 Ru at 1.94", "Bader_charge": -0.2}}}, {"distance_Å": 3.57, "binding_energy_eV": {"r²SCAN": 0.02, "PBEsol": 0.018, "RPBE": 0.017}, "of_which_the_corrections_eV": {"for_images": 0.004, "to_the_densest_mesh": -0.005}, "r²SCAN": {"shared_neighbours": 2, "change_in_relaxation_volume_Å³": -0.1, "host's_largest_move_Å": 0.04, "W": {"neighbours_Å": "3 Ru at 2.65, 3 Ru at 2.66, 2 Ru at 2.72, 4 Ru at 2.73", "off_its_site_Å": 0.01, "Bader_charge": 0.88}, "H": {"neighbours_Å": "5 Ru at 1.93, 1 Ru at 1.94", "Bader_charge": -0.2}}}, {"distance_Å": 4.51, "binding_energy_eV": {"r²SCAN": 0.011, "PBEsol": 0.009, "RPBE": 0.01}, "of_which_the_corrections_eV": {"for_images": 0.004, "to_the_densest_mesh": -0.005}, "r²SCAN": {"shared_neighbours": 1, "change_in_relaxation_volume_Å³": 0.0, "host's_largest_move_Å": 0.05, "W": {"neighbours_Å": "1 Ru at 2.63, 3 Ru at 2.65, 2 Ru at 2.66, 4 Ru at 2.72, 2 Ru at 2.73", "off_its_site_Å": 0.01, "Bader_charge": 0.88}, "H": {"neighbours_Å": "1 Ru at 1.91, 2 Ru at 1.93, 2 Ru at 1.94, 1 Ru at 1.95", "Bader_charge": -0.2}}}], "greatest_binding_energy_of_these_eV": {"r²SCAN": 0.022, "PBEsol": 0.022, "RPBE": 0.02}, "the_methods'_agreement": {"the_closest_form": "is within 0.02 eV of no binding in r²SCAN, PBEsol and RPBE", "each_method's_lowest_form": "attracts in r²SCAN and PBEsol; is within 0.02 eV of no binding in RPBE", "methods_that_prefer_another_form_than_r²SCAN's_by_over_0.02_eV": "none"}, "pairing_constant": {"about": "The number of pairs over the product of the lone guests' numbers, all three counted per host atom, in a dilute solution at equilibrium. It's summed over the listed forms that bind, each by its number of orientations, and has no vibrational or magnetic entropy, so it's good only to an order of magnitude at best. It's less sure where a lone guest rattles on its site, as F does in Cu, whose 24 orientations could as well count as one. The guests may not move fast enough to reach it.", "log10_at_100_°C": {"r²SCAN": 1.5, "PBEsol": 1.5, "RPBE": 1.5}, "log10_at_400_°C": {"r²SCAN": 1.4, "PBEsol": 1.4, "RPBE": 1.4}}, "atoms_near_r²SCAN's_lowest_pair_Å": "W 0.00 0.00 0.00; H 0.00 3.14 -1.08; Ru 0.00 1.55 -2.17; Ru 0.00 4.73 0.02; Ru -1.38 3.93 -2.17; Ru 1.38 3.93 -2.17; Ru -1.39 2.34 0.01; Ru 1.39 2.34 0.01; Ru 1.36 -0.78 2.14; Ru -1.36 -0.78 2.14; Ru 0.00 1.58 2.14; Ru 1.36 -0.78 -2.15; Ru -1.36 -0.78 -2.15; Ru 1.36 -2.36 -0.01; Ru -1.36 -2.36 -0.01; Ru 2.72 0.01 -0.01; Ru -2.72 0.01 -0.01; Ru 0.00 6.27 -2.15; Ru -2.71 4.70 0.00; Ru 2.71 4.70 0.00; Ru 2.71 1.56 -2.15; Ru -2.71 1.56 -2.15", "run_times": ["a reference's energy against its size, by r²SCAN in VASP (2 atoms): 155 s on 32 vCPUs (AMD EPYC).", "a reference's energy against its size, by PBEsol in VASP (2 atoms): 89 s on 32 vCPUs (AMD EPYC).", "a reference's energy against its size, by RPBE in VASP (2 atoms): 108 s on 32 vCPUs (AMD EPYC).", "a relaxation by r²SCAN at the quick settings, in VASP, 11 runs (96 to 97 atoms): 1,445 to 6,663 s each on 32 vCPUs (AMD EPYC).", "the strained host, for its stiffness, by r²SCAN in VASP, 6 runs (2 atoms): 556 to 1,048 s each on 32 vCPUs (AMD EPYC).", "tests of the perfect cell for a distortion and a moment, by r²SCAN in VASP (96 atoms): 9,716 s on 32 vCPUs (AMD EPYC).", "a single point by r²SCAN at the final settings, and on a denser mesh with its density held, in VASP, 9 runs (96 to 97 atoms): 3,236 to 17,421 s each on 32 vCPUs (AMD EPYC, Intel Xeon).", "a search with the learned potential PET-MAD, 6 runs: 27 to 168 s each on 8 vCPUs (AMD EPYC, Intel Xeon).", "a single point by PBEsol at the final settings, in VASP, 7 runs (96 to 97 atoms): 807 to 4,554 s each on 32 vCPUs (AMD EPYC, Intel Xeon).", "a single point by RPBE at the final settings, in VASP, 7 runs (96 to 97 atoms): 623 to 3,281 s each on 32 vCPUs (AMD EPYC, Intel Xeon)."]}